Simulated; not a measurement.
{"film": "amorphous InGaZnO₄", "gas": "HCl", "bond": "In–O", "reaction": "In–O + HCl → In–Cl + H–O", "method": "Plane-wave PAW DFT in VASP 6.6.1, at Γ, in fixed periodic cells with one molecule and no spin. The learned potential PET-MAD, with D3(BJ), proposed paths from each bond's roomiest sides, chose the bonds that DFT repeats, and chose the optimiser's steps. r²SCAN+rVV10 converged every minimum and saddle on its own forces at 400 eV, and relaxed down both sides of each saddle. Vibrations, and the energies that an outcome or a doubt quotes, are also at those settings. The other energies are single points at those structures, at 600 eV and with harder PAW datasets for most non-metals, in r²SCAN+rVV10, r²SCAN, rev-vdW-DF2 and PBE0-D3(BJ), of which the last three may prefer other structures. The top and the products were also tried as a triplet and with opposed spins, in r²SCAN+rVV10.", "cells": "The film is modelled by 6 periodic cells, with no surface, which were chosen from 8 for a low energy and a wide gap. First the learned potential PET-MAD-S 1.6 quenched them from the melt at a median of about 60 K/ps, with springs to keep hot anions from pairing. r²SCAN, in an earlier build of our DFT code, then aged each by keeping whichever of over 100 local disturbances lowered it, and r²SCAN+rVV10 relaxed it to zero stress. This record uses 3 of them, with their atoms relaxed again in VASP.", "atoms_in_a_cell": {"Ga": 15, "In": 15, "O": 60, "Zn": 15}, "check_against_measurements": "These reactions missed our check against the literature, which is thin, and covers only H₂O and H₂ at Si–O, Ge–O, Si–Si and Si–N. With zero-point energies, r²SCAN+rVV10's lowest energies of reaction were 0.5 to 1.6 eV under four measured enthalpies, in silica, a sodium silicate and amorphous silicon, with one sign right. That mean error of 1.1 eV, or 530% of their size, misses both our first mark of 35% and the looser 0.3 eV that replaced it. Looking afterwards, we found each measured value between our lowest and typical ones, so these quickly made cells' most strained bonds are probably weaker than those that such measurements see. Only two of three measured orders were right, as H₂ came out harder to free from silicon than from its nitride. Two barriers met their mark of 25% on average, which says little: H₂'s release from silicon was 36% too high, and SiO₂'s typical barrier for H₂O matched a value that a model only extrapolates from the growth of cracks.", "known_errors": "In 14 such reactions of small molecules, all four functionals put the top too low against CCSD(T), by 0.16 to 0.23 eV on average (12 to 18%). So their agreement doesn't bound the error, and a rate may be 10³ to 10⁴ times too high at 25 °C, though tunnelling would raise the true one. Their energies of reaction were 0.03 to 0.05 eV off (4 to 8%). At 26 bonds in films, none of them a sulphide or selenide, our second DFT code agreed in r²SCAN+rVV10 to about 0.01 eV (1 to 2%). So did a 2×2×2 mesh, but for In₂O₃ and silicon's Si–Si, where it was 0.05 to 0.08 eV higher (3 to 13%). The search can miss the molecule's lowest pose near a bond, which leaves a barrier too low. The rest is by the learned potential. In a cell twice as wide, tops moved by 0.05 eV on average (3%) and products by 0.08 eV (13%), mostly down. The choice of random bonds leaves a typical value unsure by about 0.2 eV (11% of a top, and 27% of an energy of reaction), and a lowest value depends on these cells' few most strained bonds. The search is less sure in a film with a metal. In three of six such cases, twice the effort found a top or products 0.3 to 0.4 eV lower (about half the lowest values' mean size). It moved medians by up to 0.4 eV (45% of their mean size) for H₂O, and by up to 1.9 eV (160%) for HBr in Al₂O₃, so a large molecule's typical values in a dense film mean little.", "definitions": "The molecule H–Y splits across one of the film's bonds M–X, to give M–Y and X–H. Here M is In, X is O, and Y is the molecule's Cl. At a metal, Y usually ends among several cations, of which M is only one and needn't be the nearest, so a film's different bonds can give much the same products. Energies over the free gas include the strain of making room in a cell of fixed volume, which a surface would spare, and which can outweigh the bonds' own energies in a dense film or for a large molecule. The molecule reacts alone, inside the film. A second molecule, a surface, a charge or a radical can lower the barrier greatly. Other reactions, as where H goes to an atom that isn't bonded to M, weren't searched, and may be easier or end lower. These products too may lie lower once they have moved further apart. The top is the path's highest saddle, and the barrier counts from the lowest minimum found before it, which is usually the intact molecule near the bond or bound to M. Its way through the film to that minimum isn't included, and may be the slower step. The potential also proposed other forms of the molecule and of the products near the path's two ends, and the ways between those and the path weren't followed. The energy of reaction is that of the products' lowest form found. Where the film relaxed lower once the gas was taken away, energies count from that. Rates are for one bond, by harmonic transition-state theory, with no tunnelling or back reaction. Only the molecule, M, X and X's own H vibrate, none more softly than 60 cm⁻¹. A prefactor goes with the barrier as given, and so holds the zero-point term. The rate at 1 bar is the rate once there times the chance that a molecule is there, in equilibrium with an ideal gas, and free energies have each gas at 1 bar. The film needn't last at these temperatures.", "search": "The cells have 242 such bonds. The potential searched 24 at random, and 24 more whose tops or products were their cell's lowest in a quicker look at the rest. At the random ones it found the molecule falling apart once it was put there at 20, the molecule splitting at another bond first at 3 and products that didn't last at 1. Those counts aren't DFT's.", "summary_eV": {"the lowest top over the free gas": {"note": "Of the 5 bonds studied, the molecule falls apart from a start with the bond already open at 3 and falls apart with no barrier once it's put there at 2. The lowest start from which it falls apart lies about 0.8 eV over the free gas, in r²SCAN+rVV10."}, "the barrier at the bond with the lowest top": {"note": "Of the 5 bonds studied, the molecule falls apart from a start with the bond already open at 3 and falls apart with no barrier once it's put there at 2."}, "the lowest energy of reaction": {"r²SCAN+rVV10": -0.63, "r²SCAN": -0.24, "rev-vdW-DF2": -0.15, "PBE0-D3(BJ)": -0.67, "note": "With the gas taken from the path's start, the film relaxes to a form 0.38 eV over its first, so energies over the bare film may be too high by as much."}, "a typical top over the free gas": {"note": "Of the 3 typical bonds studied, the molecule falls apart with no barrier once it's put there at 1 and falls apart from a start with the bond already open at 2."}, "a typical barrier": {"note": "None is given at a metal, where it would mostly measure dragging a bound molecule from another cation to a crowded bond."}, "a typical energy of reaction": {"r²SCAN+rVV10": 0.82, "r²SCAN": 1.23, "rev-vdW-DF2": 1.15, "PBE0-D3(BJ)": 0.88, "note": "It's over 3 bonds. M and X stay bonded at 1 of them."}}, "methods_agree_on": {"the sign of the lowest energy of reaction": true, "the sign of a typical energy of reaction": true, "the order of their energies of reaction": true}, "bonds": [{"cell": 1, "atoms_M_and_X": [27, 85], "chosen_for": "a low top and low products", "outcome": "With the bond already open, the molecule falls apart. It was let go from a structure that the potential had relaxed with the molecule held together, which is no minimum, and which r²SCAN+rVV10 at 400 eV puts about 0.8 eV over the free gas. ", "over_the_free_gas_and_the_bare_film_eV": {"products": {"r²SCAN+rVV10": -0.63, "r²SCAN": -0.24, "rev-vdW-DF2": -0.15, "PBE0-D3(BJ)": -0.67}}, "r²SCAN+rVV10": {"zero-point_energies_to_add_eV": {"products": 0.17}, "bare_film": {"M's_neighbours_Å": "O 2.09, O 2.12, O 2.20, O 2.21, O 2.25", "X's_neighbours_Å": "Zn 1.93, In 2.09, In 2.10", "angles_at_X_from_M_degrees": [93, 132], "distances_Å": {"M–X": 2.09}, "Bader_charges": {"M": 1.92, "X": -1.24}, "gap_at_Γ_eV": {"r²SCAN+rVV10": 1.49, "PBE0-D3(BJ)": 3.42}}, "products": {"distances_Å": {"M–X": 3.76, "M–Y": 2.57, "Y–H": 2.2, "X–H": 0.98}, "Bader_charges": {"M": 1.9, "X": -1.28, "Y": -0.67, "H": 0.62}, "Y's_neighbours_Å": "In 2.57, Ga 2.67", "other_bonds_changed": {"made": {"In(M)–O": 2, "O–Zn": 1}, "parted": {"In(M)–O": 1}}, "gap_at_Γ_eV": {"r²SCAN+rVV10": 1.48, "PBE0-D3(BJ)": 3.35}}, "atoms_about_M_in_the_products_Å": "In(M) 0.00 0.00 0.00; O -1.21 0.62 -1.59; O -1.75 -1.35 0.14; O 1.39 -0.34 1.72; O 1.98 0.73 -0.75; O -1.20 0.87 1.81; Cl(Y) 0.58 -2.09 -1.38; Zn -1.63 -1.07 2.10; O 0.01 2.96 -0.28; Zn 2.92 -0.60 0.40; H(H) 1.69 -2.67 0.43; Ga -1.83 -3.02 -0.70; O(X) 2.66 -2.62 0.45; O 1.82 -0.42 -3.31; O -2.23 -2.28 -2.38; O -0.81 -4.28 0.13; In 3.20 -4.02 -1.06; O 2.01 -4.10 -2.80; O 2.33 -3.85 2.91; Zn 4.02 -3.09 2.11; O 5.18 -3.22 0.61", "rates": {"25 °C": {"free_energy_of_reaction_eV": -0.01}, "400 °C": {"free_energy_of_reaction_eV": 0.59}, "900 °C": {"free_energy_of_reaction_eV": 1.36}}}, "doubts": ["Some of these results are doubtful; see the notes after them."], "notes_on_the_results": {"doubts": ["With the gas taken from the path's start, the film relaxes to a form 0.38 eV over its first, so energies over the bare film may be too high by as much."]}}, {"cell": 1, "atoms_M_and_X": [28, 31], "chosen_for": "being typical", "outcome": "Once put beside the bond, the molecule falls apart with no barrier. It was let go from a structure that the potential had relaxed with the molecule held together, which is no minimum, and which r²SCAN+rVV10 at 400 eV puts about 2.8 eV over the free gas. M and X stay bonded in the products.", "over_the_free_gas_and_the_bare_film_eV": {"products": {"r²SCAN+rVV10": 0.84, "r²SCAN": 1.23, "rev-vdW-DF2": 1.21, "PBE0-D3(BJ)": 0.78}}, "r²SCAN+rVV10": {"zero-point_energies_to_add_eV": {"products": 0.16}, "bare_film": {"M's_neighbours_Å": "O 2.09, O 2.10, O 2.11, O 2.13, O 2.20", "X's_neighbours_Å": "Ga 1.82, Zn 1.99, In 2.09", "angles_at_X_from_M_degrees": [102, 137], "distances_Å": {"M–X": 2.09}, "Bader_charges": {"M": 1.93, "X": -1.29}, "gap_at_Γ_eV": {"r²SCAN+rVV10": 1.49, "PBE0-D3(BJ)": 3.42}}, "products": {"distances_Å": {"M–X": 2.26, "M–Y": 2.47, "Y–H": 2.67, "X–H": 1.01}, "Bader_charges": {"M": 1.89, "X": -1.32, "Y": -0.66, "H": 0.64}, "Y's_neighbours_Å": "Zn 2.38, In 2.47, Zn 2.53, Ga 2.60", "other_bonds_changed": {"made": {"Ga–Cl(Y)": 1, "In–O": 3, "Zn–Cl(Y)": 2}, "parted": {"In(M)–O": 1}}, "gap_at_Γ_eV": {"r²SCAN+rVV10": 1.18, "PBE0-D3(BJ)": 3.02}}, "atoms_about_M_in_the_products_Å": "In(M) 0.00 0.00 0.00; O 0.26 1.93 -0.52; O 0.19 -2.05 0.12; O -2.03 -0.20 -0.32; O(X) 1.96 -0.16 1.12; Cl(Y) -0.87 0.48 2.26; H(H) 1.73 -0.11 2.10; O -0.72 -1.13 -2.59; Zn 2.17 -2.18 0.14; O -1.91 -2.07 1.99; O 0.32 3.22 2.12; Ga 3.63 0.90 1.34; Zn -1.40 2.73 2.82; O 1.94 0.42 3.67; O 0.40 -1.93 3.70; O 4.35 0.09 -0.13; O 2.93 2.49 2.07; Zn -2.77 -0.75 3.39; Ga 0.28 -0.06 4.52; O -0.17 1.76 4.60; O 4.49 -0.08 2.72", "rates": {"25 °C": {"free_energy_of_reaction_eV": 1.45}, "400 °C": {"free_energy_of_reaction_eV": 2.07}, "900 °C": {"free_energy_of_reaction_eV": 2.87}}}}, {"cell": 2, "atoms_M_and_X": [20, 90], "chosen_for": "a low top", "outcome": "Once put beside the bond, the molecule falls apart with no barrier. It was let go from a structure that the potential had relaxed with the molecule held together, which is no minimum, and which r²SCAN+rVV10 at 400 eV puts about 1.3 eV over the free gas.", "over_the_free_gas_and_the_bare_film_eV": {"products": {"r²SCAN+rVV10": -0.42, "r²SCAN": -0.02, "rev-vdW-DF2": 0.02, "PBE0-D3(BJ)": -0.49}}, "r²SCAN+rVV10": {"zero-point_energies_to_add_eV": {"products": 0.17}, "bare_film": {"M's_neighbours_Å": "O 2.12, O 2.15, O 2.18, O 2.22, O 2.25, O 2.56", "X's_neighbours_Å": "Zn 1.91, In 2.12, In 2.16", "angles_at_X_from_M_degrees": [116, 138], "distances_Å": {"M–X": 2.12}, "Bader_charges": {"M": 1.94, "X": -1.27}, "gap_at_Γ_eV": {"r²SCAN+rVV10": 1.32, "PBE0-D3(BJ)": 3.24}}, "products": {"distances_Å": {"M–X": 2.81, "M–Y": 2.63, "Y–H": 2.14, "X–H": 0.97}, "Bader_charges": {"M": 1.92, "X": -1.27, "Y": -0.65, "H": 0.6}, "Y's_neighbours_Å": "Zn 2.48, Zn 2.52, In 2.63, Zn 2.76", "other_bonds_changed": {"made": {"In–O": 2, "Zn–Cl(Y)": 2}, "parted": {"In–O": 2, "O–Zn": 1}}, "gap_at_Γ_eV": {"r²SCAN+rVV10": 1.43, "PBE0-D3(BJ)": 3.37}}, "atoms_about_M_in_the_products_Å": "In(M) 0.00 0.00 0.00; O -1.67 0.13 -1.33; O -1.17 -1.58 0.94; O 0.88 -1.03 -1.71; O 0.70 1.77 -1.09; O 1.97 -0.94 0.69; H(H) -0.61 2.20 1.27; Cl(Y) 1.00 1.11 2.17; O(X) -1.53 1.91 1.37; Zn 1.30 -1.38 2.41; Zn 3.20 0.74 1.09; Zn -1.70 1.69 3.37; O 1.55 4.00 0.68; O -1.21 4.17 -0.53; O -3.06 0.20 3.26; O -3.96 2.46 0.10; In -2.54 3.80 1.07; Zn -4.30 1.00 1.74; Zn 2.01 3.64 2.56; O 3.56 2.49 2.29; O 0.57 3.46 3.73; O -2.46 3.55 3.41", "rates": {"25 °C": {"free_energy_of_reaction_eV": 0.19}, "400 °C": {"free_energy_of_reaction_eV": 0.79}, "900 °C": {"free_energy_of_reaction_eV": 1.56}}}}, {"cell": 2, "atoms_M_and_X": [23, 48], "chosen_for": "being typical", "outcome": "With the bond already open, the molecule falls apart. It was let go from a structure that the potential had relaxed with the molecule held together, which is no minimum, and which r²SCAN+rVV10 at 400 eV puts about 2.8 eV over the free gas. ", "over_the_free_gas_and_the_bare_film_eV": {"products": {"r²SCAN+rVV10": 0.74, "r²SCAN": 1.16, "rev-vdW-DF2": 1.05, "PBE0-D3(BJ)": 0.81}}, "r²SCAN+rVV10": {"zero-point_energies_to_add_eV": {"products": 0.17}, "bare_film": {"M's_neighbours_Å": "O 2.06, O 2.07, O 2.08, O 2.20, O 2.39", "X's_neighbours_Å": "Zn 1.93, Zn 2.00, In 2.20, In 2.22", "angles_at_X_from_M_degrees": [103, 104, 105], "distances_Å": {"M–X": 2.2}, "Bader_charges": {"M": 1.9, "X": -1.26}, "gap_at_Γ_eV": {"r²SCAN+rVV10": 1.32, "PBE0-D3(BJ)": 3.24}}, "products": {"distances_Å": {"M–X": 3.74, "M–Y": 2.64, "Y–H": 3.05, "X–H": 0.98}, "Bader_charges": {"M": 1.89, "X": -1.26, "Y": -0.66, "H": 0.61}, "Y's_neighbours_Å": "Ga 2.36, Zn 2.51, In 2.64, Ga 2.72", "other_bonds_changed": {"made": {"Ga–Cl(Y)": 1, "In–O": 3, "In(M)–O": 2, "Zn–Cl(Y)": 1}, "parted": {"Ga–O": 1, "In(M)–O": 1, "O–Zn": 1}}, "gap_at_Γ_eV": {"r²SCAN+rVV10": 1.33, "PBE0-D3(BJ)": 3.26}}, "atoms_about_M_in_the_products_Å": "In(M) 0.00 0.00 0.00; O 1.36 1.42 0.61; O -1.64 1.36 -0.08; O 0.72 -1.51 1.34; O -1.02 -1.26 -1.44; O 0.82 0.58 -2.15; Cl(Y) -2.05 -0.99 1.34; H(H) -0.96 1.81 1.87; O 1.65 -1.97 -1.07; Ga 0.60 -1.29 -2.53; Ga 0.02 -1.27 3.09; O 1.03 0.26 3.23; O(X) -1.18 2.38 2.63; O -1.48 -0.65 4.11; Zn 0.51 3.57 2.56; O -1.39 -3.87 1.73; In -3.29 2.74 1.85; Ga -3.16 -3.04 1.74; Zn -1.36 1.36 4.32; O -2.28 4.24 0.72; Zn -3.37 -0.81 3.47; O -4.66 -1.77 1.31; O -3.12 1.93 4.83", "rates": {"25 °C": {"free_energy_of_reaction_eV": 1.36}, "400 °C": {"free_energy_of_reaction_eV": 1.96}, "900 °C": {"free_energy_of_reaction_eV": 2.74}}}}, {"cell": 2, "atoms_M_and_X": [23, 85], "chosen_for": "being typical", "no_result": "r²SCAN+rVV10 gave no result here. The products fell back."}, {"cell": 2, "atoms_M_and_X": [28, 44], "chosen_for": "being typical", "outcome": "With the bond already open, the molecule falls apart. It was let go from a structure that the potential had relaxed with the molecule held together, which is no minimum, and which r²SCAN+rVV10 at 400 eV puts about 3.1 eV over the free gas. The products' lowest form is 0.37 eV under the path's own end.", "over_the_free_gas_and_the_bare_film_eV": {"products": {"r²SCAN+rVV10": 0.88, "r²SCAN": 1.31, "rev-vdW-DF2": 1.19, "PBE0-D3(BJ)": 1.06}}, "r²SCAN+rVV10": {"zero-point_energies_to_add_eV": {"products": 0.18}, "bare_film": {"M's_neighbours_Å": "O 2.09, O 2.15, O 2.15, O 2.18, O 2.18", "X's_neighbours_Å": "Ga 1.88, Zn 1.99, In 2.15, In 2.34", "angles_at_X_from_M_degrees": [105, 106, 120], "distances_Å": {"M–X": 2.15}, "Bader_charges": {"M": 1.89, "X": -1.27}, "gap_at_Γ_eV": {"r²SCAN+rVV10": 1.32, "PBE0-D3(BJ)": 3.24}}, "products": {"distances_Å": {"M–X": 4.23, "M–Y": 2.36, "Y–H": 3.65, "X–H": 0.98}, "Bader_charges": {"M": 1.87, "X": -1.28, "Y": -0.64, "H": 0.6}, "Y's_neighbours_Å": "In 2.36, Zn 2.50, Zn 2.63", "other_bonds_changed": {"made": {"Ga–O": 2, "In–O": 3, "In(M)–O": 1, "O–Zn": 1, "Zn–Cl(Y)": 1}, "parted": {"In–O": 2, "In(M)–O": 1, "O–Zn": 1}}, "gap_at_Γ_eV": {"r²SCAN+rVV10": 1.45, "PBE0-D3(BJ)": 3.36}}, "atoms_about_M_in_the_products_Å": "In(M) 0.00 0.00 0.00; O -1.56 1.18 -0.73; O 1.31 0.60 -1.52; O 0.41 -1.86 0.90; O -0.80 -1.24 -1.65; Cl(Y) 0.75 1.60 1.57; O -2.34 -0.60 1.05; Ga -2.48 -0.35 -1.24; O 3.06 -1.38 2.03; Ga 3.94 -0.11 0.77; Zn 2.04 0.29 3.45; O(X) 3.39 1.26 2.18; O 1.97 3.76 0.08; O 4.15 1.39 -0.39; Zn -0.42 3.07 3.23; Ga 0.40 4.46 0.87; In 3.80 2.99 0.76; O 1.28 2.02 4.40; H(H) 4.20 1.27 2.73; Ga 4.51 -1.45 3.29; O 5.49 -0.33 1.84; O 3.75 -0.13 4.51; O 4.22 3.71 2.67; Ga 6.07 3.51 2.82; O 6.29 1.72 3.86", "rates": {"25 °C": {"free_energy_of_reaction_eV": 1.5}, "400 °C": {"free_energy_of_reaction_eV": 2.11}, "900 °C": {"free_energy_of_reaction_eV": 2.9}}}}], "run_times": ["r²SCAN+rVV10 relaxation of the film alone, in VASP, 3 runs (105 atoms): 842 to 3,823 s each on 16 vCPUs (AMD EPYC).", "a search for the reaction's paths with the learned potential PET-MAD and D3(BJ), 3 runs (107 atoms): 4,091 to 6,258 s each on 8 vCPUs (AMD EPYC).", "r²SCAN+rVV10 search for the saddle and its two sides, in VASP, with the learned potential PET-MAD choosing the steps, 6 runs (107 atoms): 2,026 to 15,196 s each on 16 vCPUs (AMD EPYC, Intel Xeon).", "r²SCAN+rVV10 relaxation of the products, in VASP, with the learned potential PET-MAD choosing the steps, 6 runs (107 atoms): 491 to 2,589 s each on 16 vCPUs (AMD EPYC, Intel Xeon).", "single points in r²SCAN+rVV10, then rev-vdW-DF2, then r²SCAN, then PBE0-D3(BJ), in VASP, 8 runs (2 to 107 atoms): 176 to 20,535 s each on 16 vCPUs (AMD EPYC, Intel Xeon).", "r²SCAN+rVV10 vibrations of the reacting atoms, by finite differences, in VASP, 10 runs (105 to 107 atoms): 2,015 to 4,970 s each on 16 vCPUs (AMD EPYC, Intel Xeon).", "r²SCAN+rVV10 single points with no spin, opposed spins and as a triplet, in VASP, 5 runs (107 atoms): 2,771 to 4,366 s each on 16 vCPUs (AMD EPYC, Intel Xeon).", "r²SCAN+rVV10 relaxation of the film once the gas is taken out, in VASP, with the learned potential PET-MAD choosing the steps, 5 runs (105 atoms): 1,291 to 8,860 s each on 16 vCPUs (AMD EPYC, Intel Xeon).", "r²SCAN+rVV10 relaxation and vibrations of the free gas, in VASP (2 atoms): 303 s on 16 vCPUs (Intel Xeon)."]}